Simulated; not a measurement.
{"formula": "CsLu2CuS4", "space_group": "Cmcm", "property": "spin–orbit splittings at the band edges", "method": {"name": "r²SCAN with spin–orbit coupling", "program": "dft", "known_error": "In our tests on 11 semiconductors with no atom heavier than tellurium, r²SCAN's split-off energies were typically 5% under the measured ones (in Carrier and Wei, arXiv:cond-mat/0403409), while its gaps are usually too narrow, and its spin splittings have had only one test against measurement (Sakano et al., arXiv:1205.3005)."}, "notes": ["The bands, and so the gap, were made self-consistent with spin–orbit coupling, with no atom moved.", "The crystal has an inversion, which with time reversal keeps every level twofold, so no band's spins are split.", "Coordinates of k are in the reciprocal axes of the conventional cell.", "The remaining notes are on the crystal's structure and ground state.", "r²SCAN puts Cu's and Ag's filled d levels too high, so such a compound's gap is typically 0.6 to 1.1 eV too narrow, and can close."], "values": {"r²SCAN_gap_without_the_coupling_eV": 1.37, "r²SCAN_gap_with_the_coupling_eV": 1.36, "valence_top_at": "Γ", "conduction_bottom_at": "zone-boundary point k = (0, 1, 0)", "valence_spin_splitting_meV": 0, "valence_spin_splitting_coefficient_α_eV_Å": 0, "conduction_spin_splitting_meV": 0, "conduction_spin_splitting_coefficient_α_eV_Å": 0}, "structure": {"cell": {"a": 3.935, "b": 13.833, "c": 13.676}, "sites": [["Cs", "4c", 0, 0.1063, 0.25], ["Lu", "8f", 0, 0.3661, 0.0616], ["Cu", "4c", 0, 0.8299, 0.25], ["S", "4a", 0, 0, 0], ["S", "4c", 0, 0.4164, 0.25], ["S", "8f", 0, 0.2553, 0.6033]], "relaxed_in": "r²SCAN", "starting_structure": "a calculated one from the Open Quantum Materials Database"}, "ground_state": {"method": "r²SCAN", "program": "dft", "energy_above_hull_meV_per_atom": 26, "magnetic_order": "none"}, "notes_on_the_results": {"notes": ["Without the coupling, neither edge is a threefold level that lies clear of the other bands, so no split-off energy is given."]}, "run_times": {"this_property": ["r²SCAN+SOC single point with band energies (16 atoms, 24 k-points, with a search for the band edges over many further k-points): 21 s on 16 vCPUs (Intel Xeon)."]}}